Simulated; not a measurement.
{"subject": "Diffusion of one Zr adatom at a B step (with a triangular microfacet) of Rh(111)", "series": ["Adatoms at a B step (with a triangular microfacet) of Rh(111), in which the adatom changes", "Zr adatoms at a B step (with a triangular microfacet) of metals' close-packed faces, in which the substrate's metal changes"], "substrate": "The cell has Rh₉₆ and one adatom, in 10.69 × 12.54 Å at 90°, and is 24.7 Å high. It was cut from the fcc crystal (a = 3.780 Å in PBEsol), with close-packed rows along x, and its lowest 48 atoms are held. The slab is the vicinal (3 3 2) face, whose straight steps have no kinks and lie only five or six rows apart. The clean slab was relaxed in each semilocal method, also from one random shake, which found nothing lower by over 0.02 eV. No other reconstruction was tried, whatever the real face does.", "method": {"PBEsol": "Plane-wave PAW in the DFT code, with a cutoff of 420 eV (the middle of a smooth one), 3 × 3 k-points centred on Γ, Gaussian smearing of 0.15 eV extrapolated to zero, and a dipole correction. Sites and saddles were run without spin, unless a test of each found a lower magnetic state. Each site and saddle is converged to 0.03 eV/Å on DFT's own forces, and each saddle's DFT curvature along its path is negative or nearly zero, unless a doubt says otherwise. Forces had an SCF tolerance of 1e-6 eV an atom, which is looser than the default. Each energy had the default, and the program's search for lower electronic states. In a magnetic slab that search keeps the order of the slab's moments.", "r²SCAN+rVV10": "Converged in the same way at its own lattice constant (+0.2%), with a cutoff of 450 eV. Its points began at PBEsol's, and it had no search of its own for other sites or paths.", "RPBE": "Converged in the same way at its own lattice constant (+1.9%), with a cutoff of 420 eV. Its points began at PBEsol's, and it had no search of its own for other sites or paths.", "search": "The learned potential PET-MAD-S v1.6.0, corrected to this case's 32 PBEsol points, proposed the structures. From 19 unlike places it found 7 sites and traced 5 paths between sites, and 1 exchange with one surface atom, of which DFT followed the lowest if it came within about 0.6 eV of the hops. Every energy here is DFT's, but which sites a saddle joins, and the stability of each point in other directions, rest on that corrected potential.", "left_out": "The energies have no zero-point or thermal part, and no spin–orbit coupling. The cell is neutral, and the surface has no defects but those named."}, "known_errors": ["Against 5 measured barriers along steps, r²SCAN+rVV10's median error is 35% (0.27 eV), and against 10 measured Ehrlich–Schwoebel barriers it is 0.15 eV (120% of their mean size), with 0.68 eV the worst. PBEsol's are 39% and 136%, and RPBE's 30% and 98%. Always guessing the median measured value would err by 18% and 0.05 eV (44%), so both miss our marks. It was noticed afterwards that one measured descent probably counts from a trap at the step's brink. Counted so, r²SCAN+rVV10's median error falls to 0.10 eV (85%), which still misses. Real steps have kinks, at which descent can be easier. On flat faces, mostly of metals, r²SCAN+rVV10's barriers have a median error of 26% against 87 measurements, which misses our mark of 20%.", "Against 26 measured adsorption energies of metal atoms, nearly all on metals, r²SCAN+rVV10's median error is 26% (0.53 eV; always guessing the measured median gives 15%), and it binds too strongly in 21. That misses our mark of 10%.", "A harder search from other starts, begun on another potential, was made for 7 random cases of this sort (1 slower one had not ended, and may do worse). It changed none of 27 barriers by over 0.03 eV, and 1 more had a value in only one of the searches. Rearranged structures are only met by chance, and it met one over 0.1 eV below the usual search's lowest in none of those cases.", "In 4 random cases at steps, one more layer with a finer k-mesh and more vacuum changed barriers by a mean of 0.02 eV (4% of their mean size) and at most 0.05 eV, and adsorption energies by a mean of 0.01 eV (1% or less of their mean size) and at most 0.01 eV. It changed one case's Ehrlich–Schwoebel barriers by more, from +0.09 to -0.06 eV by a hop, and from -0.07 to -0.16 by exchange. Wider terraces weren't tried. "], "meanings": "An adsorption energy is from the clean slab and the free atom, and is negative where the atom binds. The terrace's hop runs along the step, between the first and second rows behind the edge's own. A barrier for descending counts from the lowest site at the brink, or from the terrace's if the brink has none. An Ehrlich–Schwoebel barrier is the descent's saddle less that of the terrace's hop. In an exchange the adatom takes the place of an atom of the edge, and pushes it out to the step's foot. Exchange on the terrace and along the foot isn't covered, though on some (100) faces it is the terrace's easier move.", "doubts": ["Some of these results are doubtful; see the notes after them."], "energies_eV": {"barrier for hopping on the terrace": {"PBEsol": 0.292, "r²SCAN+rVV10": 0.303, "RPBE": 0.267}, "barrier for hopping along the step's foot": {"PBEsol": 0.326, "r²SCAN+rVV10": 0.323, "RPBE": 0.28}, "barrier for descending by a hop": {"PBEsol": 0.953, "r²SCAN+rVV10": 0.947, "RPBE": 0.872}, "Ehrlich–Schwoebel barrier, by a hop": {"PBEsol": 0.827, "r²SCAN+rVV10": 0.845, "RPBE": 0.755}, "barrier for descending by exchange": {"PBEsol": 0.326, "r²SCAN+rVV10": 0.258, "RPBE": 0.238}, "Ehrlich–Schwoebel barrier, by exchange": {"PBEsol": 0.2, "r²SCAN+rVV10": 0.155, "RPBE": 0.121}, "energy at the step's foot, from the terrace": {"PBEsol": -0.834, "r²SCAN+rVV10": -0.814, "RPBE": -0.685}, "adsorption energy at the step's foot": {"PBEsol": -9.015, "r²SCAN+rVV10": -8.306, "RPBE": -7.59}}, "agreement_between_methods": ["The barrier for hopping along the step's foot spans 0.046 eV among these 3 methods, or 15% of their mean size.", "The adsorption energy at the step's foot spans 1.425 eV among these 3 methods, or 17% of their mean size.", "Of descent by a hop and descent by exchange, descent by exchange is lower in PBEsol, r²SCAN+rVV10 and RPBE.", "They agree on the sign of each energy that more than one of them gives."], "rates_per_second": {"about": "At 25, 100, 250 and 400 °C, for crossing one copy of that saddle from the site that its barrier counts from, by transition-state theory with no tunnelling or recrossing. Every method takes PBEsol's prefactors, which treat the adatom alone, on a held slab, as a quantum harmonic oscillator. The prefactors haven't been checked against measurements, and an error of 0.1 eV in a barrier changes a rate 49-fold at 25 °C and 5.6-fold at 400 °C.", "hopping on the terrace": {"prefactor": "2.2e12, 2.2e12, 2.2e12, 2.2e12 (from vibrations of 2.7, 2.9 and 7.2 THz at the site, and 3.6 and 7.2 THz across the saddle)", "PBEsol": "2.5e7, 2.5e8, 3.4e9, 1.4e10", "r²SCAN+rVV10": "1.7e7, 1.8e8, 2.6e9, 1.2e10", "RPBE": "6.7e7, 5.4e8, 5.9e9, 2.2e10", "fastest_over_slowest": "4.1, 3.1, 2.2, 1.9"}, "hopping along the step's foot": {"prefactor": "1.4e12, 1.4e12, 1.4e12, 1.4e12 (from vibrations of 2.0, 3.3 and 6.0 THz at the site, and 5.0 and 5.6 THz across the saddle)", "PBEsol": "4.4e6, 5.6e7, 1.0e9, 5.2e9", "r²SCAN+rVV10": "4.9e6, 6.2e7, 1.1e9, 5.4e9", "RPBE": "2.6e7, 2.3e8, 2.9e9, 1.1e10", "fastest_over_slowest": "6, 4.2, 2.8, 2.2"}, "descending by a hop": {"prefactor": "1.9e12, 1.9e12, 1.9e12, 1.9e12 (from vibrations of 2.6, 3.1 and 7.1 THz at the site, and 4.2 and 7.1 THz across the saddle)", "PBEsol": "1.5e-4, 2.6e-1, 1.3e3, 1.4e5", "r²SCAN+rVV10": "1.9e-4, 3.1e-1, 1.5e3, 1.6e5", "RPBE": "3.5e-3, 3.2e0, 7.7e3, 5.8e5", "fastest_over_slowest": "23, 12, 6, 4"}, "descending by exchange": {"prefactor": "2.2e12, 2.2e12, 2.2e12, 2.2e12 (assumed to be that for hopping on the terrace, so these rates may be tenfold off or more)", "PBEsol": "6.8e6, 8.7e7, 1.6e9, 8.0e9", "r²SCAN+rVV10": "9.6e7, 7.2e8, 7.2e9, 2.6e10", "RPBE": "2.1e8, 1.3e9, 1.1e10, 3.6e10", "fastest_over_slowest": "31, 15, 7, 4.6"}}, "sites_and_saddles_in_PBEsol": {"terrace site": {"nearest_neighbours_A": "3 Rh at 2.42", "distance_beyond_the_edge's_row_A": -3.78, "height_over_the_edge's_row_A": 1.91, "most_displaced_atom_of_the_slab": "Rh, by 0.11 Å", "adatom's_Bader_charge_e": 1.27, "adatom's_Hirshfeld_moment_muB": 0.0, "change_in_the_work_function_eV": -0.87, "atoms_around_the_adatom_A": "Zr 0.00 0.00 0.00; Rh 1.41 -0.47 -1.90; Rh -1.41 -0.47 -1.90; Rh 0.00 1.91 -1.49; Rh 0.00 -2.72 -2.33; Rh 2.68 1.84 -1.55; Rh -2.68 1.84 -1.55; Rh 0.00 0.71 -3.94"}, "saddle on the terrace": {"energy_over_the_terrace_site_eV": 0.292, "nearest_neighbours_A": "2 Rh at 2.34, 1 Rh at 2.77", "distance_beyond_the_edge's_row_A": -3.29, "height_over_the_edge's_row_A": 1.93, "most_displaced_atom_of_the_slab": "Rh, by 0.12 Å", "adatom's_Bader_charge_e": 1.27, "adatom's_Hirshfeld_moment_muB": 0.0, "change_in_the_work_function_eV": -0.89, "adatom's_rough_share_of_the_motion_along_the_path": 0.93, "atoms_around_the_adatom_A": "Zr 0.00 0.00 0.00; Rh 0.59 -0.98 -2.04; Rh -0.86 1.45 -1.62; Rh 1.85 1.34 -1.55; Rh -2.15 -0.90 -1.99; Rh 0.53 3.62 -1.30; Rh 3.23 -0.90 -2.04; Rh -0.81 -3.19 -2.45; Rh -3.50 1.38 -1.67; Rh -0.82 0.23 -4.05"}, "site at the brink": {"energy_over_the_terrace_site_eV": 0.166, "nearest_neighbours_A": "2 Rh at 2.40, 1 Rh at 2.44", "distance_beyond_the_edge's_row_A": -1.5, "height_over_the_edge's_row_A": 1.86, "most_displaced_atom_of_the_slab": "Rh, by 0.12 Å", "adatom's_Bader_charge_e": 1.24, "adatom's_Hirshfeld_moment_muB": 0.0, "change_in_the_work_function_eV": -0.88, "atoms_around_the_adatom_A": "Zr 0.00 0.00 0.00; Rh 1.42 -0.46 -1.88; Rh -1.42 -0.46 -1.88; Rh 0.00 1.91 -1.51; Rh 0.00 -2.67 -2.28; Rh 2.68 1.81 -1.55; Rh -2.68 1.81 -1.55; Rh 0.00 0.76 -3.89"}, "saddle of the descent by a hop": {"energy_over_the_terrace_site_eV": 1.118, "nearest_neighbours_A": "2 Rh at 2.27", "distance_beyond_the_edge's_row_A": 0.79, "height_over_the_edge's_row_A": 1.61, "most_displaced_atom_of_the_slab": "Rh, by 0.12 Å", "adatom's_Bader_charge_e": 1.14, "adatom's_Hirshfeld_moment_muB": 0.0, "change_in_the_work_function_eV": -0.96, "adatom's_rough_share_of_the_motion_along_the_path": 0.98, "atoms_around_the_adatom_A": "Zr 0.00 0.00 0.00; Rh 1.45 -0.48 -1.68; Rh -1.45 -0.48 -1.68; Rh 0.00 -2.70 -2.03; Rh 0.00 0.76 -3.57; Rh 2.70 -2.75 -2.06; Rh -2.70 -2.75 -2.06; Rh 4.03 -0.50 -1.72; Rh -4.03 -0.50 -1.72"}, "saddle of the descent by exchange": {"energy_over_the_terrace_site_eV": 0.491, "nearest_neighbours_A": "1 Rh at 2.32, 2 Rh at 2.47", "distance_beyond_the_edge's_row_A": -0.81, "height_over_the_edge's_row_A": 1.45, "most_displaced_atom_of_the_slab": "Rh, by 1.03 Å, with its neighbours 1 Zr at 2.32 Å", "adatom's_Bader_charge_e": 1.3, "adatom's_Hirshfeld_moment_muB": 0.0, "change_in_the_work_function_eV": -0.72, "adatom's_rough_share_of_the_motion_along_the_path": 0.37, "atoms_around_the_adatom_A": "Zr 0.00 0.00 0.00; Rh 0.00 2.06 -1.08; Rh -1.41 -1.21 -1.63; Rh 1.41 -1.21 -1.63; Rh 2.62 1.09 -1.26; Rh -2.62 1.09 -1.26; Rh 0.00 0.01 -3.54; Rh 0.00 -3.43 -2.02; Rh 1.37 2.31 -3.22; Rh -1.37 2.31 -3.22"}, "site at the step's foot": {"energy_over_the_terrace_site_eV": -0.834, "nearest_neighbours_A": "1 Rh at 2.53, 2 Rh at 2.57, 2 Rh at 2.69", "distance_beyond_the_edge's_row_A": 2.37, "height_over_the_edge's_row_A": -0.04, "most_displaced_atom_of_the_slab": "Rh, by 0.08 Å", "adatom's_Bader_charge_e": 1.4, "adatom's_Hirshfeld_moment_muB": 0.0, "change_in_the_work_function_eV": -0.44, "atoms_around_the_adatom_A": "Zr 0.00 0.00 0.00; Rh 0.00 -1.11 -2.27; Rh 1.36 1.19 -1.83; Rh -1.36 1.19 -1.83; Rh 1.35 -2.30 -0.33; Rh -1.35 -2.30 -0.33; Rh 2.68 -1.08 -2.21; Rh -2.68 -1.08 -2.21; Rh 0.00 3.45 -1.48"}, "saddle along the step's foot": {"energy_over_the_terrace_site_eV": -0.508, "nearest_neighbours_A": "1 Rh at 2.36, 1 Rh at 2.37, 1 Rh at 2.71, 1 Rh at 2.72", "distance_beyond_the_edge's_row_A": 2.23, "height_over_the_edge's_row_A": -0.06, "most_displaced_atom_of_the_slab": "Rh, by 0.19 Å", "adatom's_Bader_charge_e": 1.39, "adatom's_Hirshfeld_moment_muB": 0.0, "change_in_the_work_function_eV": -0.46, "adatom's_rough_share_of_the_motion_along_the_path": 0.96, "atoms_around_the_adatom_A": "Zr 0.00 0.00 0.00; Rh 0.00 1.43 -1.88; Rh 0.00 -2.36 -0.22; Rh 1.35 -0.96 -2.15; Rh -1.36 -0.96 -2.15; Rh 2.68 -2.22 -0.28; Rh -2.68 -2.22 -0.28; Rh 2.67 1.33 -1.83; Rh -2.68 1.33 -1.83; Rh 1.35 3.60 -1.45; Rh -1.36 3.60 -1.45"}}, "clean_surface": {"work_function_eV": {"PBEsol": 5.09, "r²SCAN+rVV10": 5.02, "RPBE": 4.78}, "largest_Hirshfeld_moment_of_an_atom_muB": {"PBEsol": 0.0, "r²SCAN+rVV10": 0.73, "RPBE": 0.0}}, "free_atom": {"moment_muB": {"PBEsol": 4.0, "r²SCAN+rVV10": 4.0, "RPBE": 2.0}, "note": "Each is that method's lowest state, while the real atom has 2 unpaired electrons (by ASE's table)."}, "notes_on_the_results": {"doubts": ["The clean slab is magnetic in r²SCAN+rVV10 (up to 0.73 μB on an atom), but not in PBEsol and RPBE. That magnetism may be an error of the functional, which its values then carry."]}, "run_times": ["r²SCAN+rVV10 relaxation of a bulk metal in the DFT code (1 atoms): 9 s on 8 vCPUs (AMD EPYC).", "r²SCAN+rVV10 relaxation of a clean slab (96 atoms): 7,066 s on 16 vCPUs (AMD EPYC).", "PBEsol relaxation of a bulk metal in the DFT code (1 atoms): 8 s on 8 vCPUs (AMD EPYC).", "PBEsol relaxation of a clean slab, 2 runs (96 atoms): 196 to 647 s each on 16 vCPUs (AMD EPYC).", "search for sites and paths on the learned potential PET-MAD-S v1.6.0 (97 atoms): 341 s on 8 vCPUs (Intel Xeon).", "PBEsol single points that steer the search in the DFT code, 8 runs (97 atoms): 14 to 24 s each on one H100.", "search for sites and paths on the learned potential PET-MAD-S v1.6.0, corrected to the DFT points so far, 2 runs (97 atoms): 386 to 585 s each on 8 vCPUs (AMD EPYC).", "PBEsol points that settle a minimum, and its search for lower states, in the DFT code, 3 runs (97 atoms): 40 to 69 s each on one H100.", "PBEsol points that settle a saddle, and its search for lower states, in the DFT code, 4 runs (97 atoms): 41 to 89 s each on one H100.", "PBEsol single point of a clean slab, with the search for lower states, in the DFT code (96 atoms): 812 s on 16 vCPUs (AMD EPYC).", "PBEsol states of a free atom in the DFT code (1 atoms): 100 s on 8 vCPUs (AMD EPYC).", "PBEsol single points for the adatom's vibrations in the DFT code, 6 runs (97 atoms): 24 to 45 s each on one H100.", "r²SCAN+rVV10 single point of a clean slab, with the search for lower states, in the DFT code (96 atoms): 1,578 s on 16 vCPUs (AMD EPYC).", "r²SCAN+rVV10 states of a free atom in the DFT code (1 atoms): 291 s on 8 vCPUs (AMD EPYC).", "r²SCAN+rVV10 points that settle a minimum, and its search for lower states, in the DFT code, 3 runs (97 atoms): 69 to 89 s each on one H100.", "r²SCAN+rVV10 points that settle a saddle, and its search for lower states, in the DFT code, 4 runs (97 atoms): 88 to 102 s each on one H100.", "RPBE relaxation of a bulk metal in the DFT code (1 atoms): 8 s on 8 vCPUs (AMD EPYC).", "RPBE relaxation of a clean slab, 2 runs (96 atoms): 241 to 549 s each on 16 vCPUs (AMD EPYC).", "RPBE single point of a clean slab, with the search for lower states, in the DFT code (96 atoms): 771 s on 16 vCPUs (AMD EPYC).", "RPBE states of a free atom in the DFT code (1 atoms): 22 s on 8 vCPUs (AMD EPYC).", "RPBE points that settle a minimum, and its search for lower states, in the DFT code, 3 runs (97 atoms): 41 to 45 s each on one H100.", "RPBE points that settle a saddle, and its search for lower states, in the DFT code, 4 runs (97 atoms): 44 to 64 s each on one H100."]}